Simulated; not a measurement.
{"formula": "Sc2RuAg", "space_group": "P4/mmm", "property": "Bader charges", "method": {"name": "r²SCAN, with Bader's analysis of the density", "program": "our DFT code", "known_error": "In our tests on over 100 crystals, our DFT code's and VASP's mean charges of an element differed by 0.01 e in the median, and by about 0.3 e at most, in perchlorates, where our DFT code's match a calculation with all the electrons."}, "notes": ["A Bader charge is not an oxidation state: in a salt it's usually smaller, and in an alloy it also counts how the atoms share the space.", "Our own script averages the atoms' charges, and gives any maximum of the density on a bond between two like atoms of a non-metal or metalloid to those atoms.", "Electrons between the atoms, as in an electride, count as an atom's unless the density has a maximum there."], "values": {"mean_charges_e": {"Sc": 1.5, "Ru": -1.86, "Ag": -1.15}, "mean_basin_volumes_Å3": {"Sc": 11.1, "Ru": 24.9, "Ag": 25.7}}, "structure": {"cell": {"a": 3.241, "c": 6.916}, "sites": [["Sc", "2g", 0, 0, 0.2217], ["Ru", "1c", 0.5, 0.5, 0], ["Ag", "1d", 0.5, 0.5, 0.5]], "relaxed_in": "r²SCAN", "starting_structure": "a calculated one from the Open Quantum Materials Database"}, "ground_state": {"method": "r²SCAN", "program": "our DFT code", "energy_above_hull_meV_per_atom": 0, "magnetic_order": "none"}, "run_times": {"this_property": ["Our DFT code, r²SCAN single point with Bader charges (4 atoms, 2,890 k-points): 16 s on 4 vCPUs (AMD EPYC)."]}}